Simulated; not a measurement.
{"material": "amorphous SiO₂/largely crystalline HfO₂ with an oxide layer of 50% Nb and 50% Ta", "family": "dipole layers between amorphous silica and largely crystalline hafnia", "design": {"dopant": "Nb", "codopant": "Ta", "share": 50}, "added_cations_1e14_per_cm2": {"Nb": 3.63, "Ta": 3.63}, "method": "Learned potentials made this structure. NEP89 quenched the two films, and PET-MAD relaxed them, and then, with every mass set to 25 u, melted the middle of the stack at 5000 K, held it at 3200 K for 4.5 ps, cooled it to 1400 K in 9 ps and then to 100 K, and relaxed it. r²SCAN at 500 eV (PAW, Γ point, dipole correction) then relaxed it for up to 12 steps, towards 0.12 eV/Å. Atoms tagged 0 stayed where the potentials put them, and those tagged 2 moved as one body. The undoped stacks' and crystalline oxides' values were calculated beforehand in the DFT code, with the same PAW files. A threshold shift is the vacuum step of a blank, which is the same stack with a layer of HfO₂, less this stack's.", "check_against_measurements": "This method missed its check: for six elements, differences between mean shifts were 0.32 V off, where 0.25 was allowed and predicting no change gives 0.44. That supports a large change's direction, and not its size. The other quantities are unchecked. No measured shift was compared for Nb.", "limits": "There is no silicon channel, gate metal or fixed charge, and the layer was put at the interface by hand. The potentials have no explicit long-range electrostatics. PET-MAD's energies favour large dipoles more than r²SCAN's do, so it probably exaggerates differences between layers. The slab's free faces can set its gap. The melt's height is fixed by an assumed volume for each oxide, which the added thickness mostly repeats.", "note": "This is one small glass. Its step scatters from glass to glass by 0.6 to 1.2 V, depending on the layer, so only the mean of many is a prediction. A state's shares are as the DFT code divides it among the atoms, and another division would give other shares.", "zero_of_the_shifts": "The blank only adds HfO₂ to HfO₂, which should shift nothing, yet its vacuum step lies 0.26 ± 0.05 V from that of the stack with no layer, for an unknown cause. So the zero of these shifts is unsure by about that much, and those from the blank were mostly more negative than the measured ones. This layer's mean shift is negative from the blank and positive from the stack with no layer, so the calculation doesn't show which way it moves a threshold.", "threshold_shift_of_all_cells_V": {"mean": -0.201, "standard_error": 0.067, "cells": 128, "mean_from_the_stack_with_no_layer": 0.063}, "r2SCAN": {"vacuum_step_hafnia_less_silica_eV": -1.612, "slab_gap_eV": 2.98, "highest_filled_state_shares": {"O": 0.95, "Si": 0.0, "Hf": 0.04, "Nb": 0.0, "Ta": 0.01}, "lowest_empty_state_shares": {"O": 0.3, "Si": 0.0, "Hf": 0.02, "Nb": 0.65, "Ta": 0.02}, "threshold_shift_V": 0.845, "largest_force_left_eV_per_angstrom": 0.155, "dopants": {"Nb": {"effective_coordination_number": 4.89, "oxygen_bond_angstrom": 1.927, "share_of_its_oxygens_on_Si": 0.06, "share_of_its_oxygens_on_Hf": 0.5}, "Ta": {"effective_coordination_number": 5.35, "oxygen_bond_angstrom": 1.957, "share_of_its_oxygens_on_Si": 0.16, "share_of_its_oxygens_on_Hf": 0.58}}, "Si_O_Si_bridges": 46, "oxygens_on_one_Si": 4, "O_O_bonds": 0}, "structure_from_the_learned_potentials": {"cell_angstrom": [10.5, 10.5, 30.0], "elements": "O Si Si O O Si Si O O Si O O O O O O Si Si O O O O O Si O O O O O Si O O Si Si Si O O O O O Si O Si O O Si O Si O O O O O O Si Si Si O Si O Si O O O O O Si Si Si O O O O O Hf O O O O O Hf O Hf O Hf O O O O Hf O O O O O Hf O Hf Hf O Hf O O Hf Hf O O O O Hf O O Hf O O Hf Hf O Hf Hf O Hf Hf O O O Hf O O O O Hf O Hf O O Hf Hf O O O O O O O O O Nb Nb Nb Ta O O O O O O O Nb Ta O O O O Ta O O O O O Ta O", "tags": "1000100101101101111100110000111110100111001011001001100111001011001001112222122121212212112222211222212112121122122112121111112121122112221111111111111111111111111111111111", "positions_angstrom": [[1.628, 3.075, 10.833], [0.858, 0.258, 6.643], [0.683, 7.931, 6.295], [0.767, 7.976, 7.925], [4.05, 0.898, 14.179], [5.648, 7.048, 6.55], [1.409, 3.101, 6.708], [3.499, 5.613, 13.319], [6.904, 7.275, 5.498], [3.205, 1.313, 12.907], [0.059, 9.449, 12.176], [8.52, 2.298, 8.171], [4.215, 2.124, 11.872], [6.284, 10.005, 13.658], [2.857, 6.079, 8.015], [2.506, 10.429, 12.335], [2.253, 6.117, 12.379], [4.837, 1.369, 10.558], [9.178, 7.466, 11.178], [1.865, 8.896, 10.285], [10.346, 3.455, 6.45], [1.143, 9.414, 5.761], [2.067, 2.407, 13.286], [9.34, 9.087, 11.159], [4.306, 6.373, 5.894], [8.108, 4.556, 6.949], [7.948, 8.412, 7.582], [8.141, 2.042, 5.697], [7.934, 9.772, 11.611], [7.497, 2.515, 9.419], [8.903, 4.888, 11.456], [2.332, 6.008, 10.754], [5.825, 7.545, 10.439], [8.178, 8.204, 5.961], [6.365, 9.649, 12.1], [1.36, 10.481, 8.166], [1.685, 6.778, 5.767], [3.568, 1.573, 9.537], [6.382, 8.83, 9.547], [1.98, 7.709, 12.659], [8.206, 0.493, 6.251], [6.148, 6.028, 7.698], [8.738, 3.365, 11.972], [6.993, 0.261, 7.346], [1.153, 4.952, 12.742], [1.639, 9.129, 11.903], [1.627, 2.932, 8.295], [8.802, 3.104, 6.774], [9.904, 9.48, 9.675], [5.395, 8.51, 7.279], [6.852, 3.969, 9.2], [8.394, 2.386, 10.744], [4.507, 6.884, 9.834], [9.749, 0.4, 6.765], [2.838, 5.842, 6.421], [2.631, 2.921, 9.567], [8.45, 6.164, 10.604], [6.841, 6.317, 10.654], [6.639, 9.308, 8.014], [1.596, 1.596, 6.075], [1.147, 3.358, 12.36], [2.412, 4.269, 6.135], [5.266, 10.481, 11.251], [6.165, 1.64, 9.662], [9.667, 7.594, 5.772], [8.064, 9.692, 5.256], [3.359, 5.79, 9.526], [0.899, 9.18, 9.016], [7.376, 5.182, 8.266], [8.635, 5.925, 9.008], [10.128, 2.88, 12.604], [3.672, 4.189, 9.539], [4.592, 6.66, 22.932], [4.262, 8.41, 24.743], [3.114, 10.16, 24.317], [7.071, 4.91, 24.697], [9.165, 0.908, 17.632], [9.516, 8.413, 24.74], [7.114, 10.164, 22.738], [3.122, 1.526, 20.539], [0.45, 1.411, 23.211], [8.268, 4.599, 20.162], [5.707, 4.91, 23.219], [8.812, 8.865, 17.603], [3.117, 3.16, 24.315], [1.819, 4.916, 24.693], [4.375, 1.135, 16.834], [7.12, 6.654, 22.736], [5.91, 4.881, 21.147], [7.114, 10.411, 20.615], [4.59, 3.16, 22.924], [4.588, 10.163, 22.933], [9.841, 6.664, 22.928], [1.818, 1.411, 24.683], [9.515, 4.916, 24.744], [2.226, 10.27, 20.654], [3.404, 8.397, 20.872], [8.37, 6.661, 24.32], [5.705, 1.413, 23.222], [9.513, 1.406, 24.739], [8.368, 3.162, 24.326], [3.737, 9.404, 15.837], [1.864, 3.164, 22.731], [2.001, 3.136, 20.508], [4.419, 4.983, 18.957], [7.12, 3.161, 22.739], [8.979, 9.907, 20.144], [9.84, 3.165, 22.935], [0.29, 3.144, 19.116], [9.916, 1.282, 19.414], [9.834, 10.161, 22.922], [7.074, 8.41, 24.689], [10.002, 5.198, 19.286], [1.864, 10.158, 22.73], [1.869, 6.66, 22.731], [6.89, 3.083, 20.585], [7.211, 6.422, 20.633], [4.259, 1.415, 24.743], [4.822, 8.304, 19.408], [3.117, 6.66, 24.318], [3.332, 6.862, 18.704], [5.838, 2.629, 17.117], [2.09, 6.786, 20.634], [6.795, 1.334, 18.48], [0.65, 5.067, 21.004], [10.457, 3.454, 15.988], [0.455, 4.915, 23.216], [5.848, 6.544, 19.137], [1.821, 8.413, 24.688], [8.374, 1.731, 20.617], [0.793, 8.423, 21.065], [8.368, 10.16, 24.319], [7.071, 1.415, 24.698], [10.067, 8.603, 19.093], [6.152, 8.381, 21.07], [4.261, 4.906, 24.738], [0.454, 8.414, 23.212], [5.703, 8.412, 23.219], [7.446, 3.654, 16.312], [5.853, 1.386, 21.149], [5.92, 5.796, 14.61], [0.808, 6.926, 18.97], [4.755, 4.607, 16.992], [1.044, 5.095, 17.521], [2.678, 3.787, 15.591], [1.634, 1.291, 16.846], [8.968, 7.031, 19.934], [9.841, 5.23, 15.994], [1.659, 3.203, 16.951], [4.209, 5.04, 15.041], [5.357, 10.449, 15.255], [0.89, 10.294, 19.121], [8.663, 5.35, 14.54], [5.276, 3.378, 14.873], [2.83, 3.454, 18.511], [6.331, 9.203, 16.329], [6.428, 9.483, 18.907], [6.787, 1.102, 15.93], [1.846, 6.918, 17.032], [7.045, 4.259, 14.613], [0.504, 6.714, 15.67], [5.696, 3.45, 19.006], [3.154, 4.94, 20.587], [0.698, 1.417, 21.121], [2.859, 10.364, 17.156], [3.553, 9.872, 18.841], [3.286, 6.519, 15.966], [5.751, 8.154, 11.93], [8.963, 5.578, 17.542], [7.546, 3.272, 13.066], [7.548, 10.324, 17.41], [1.588, 8.759, 17.172]]}, "structure_after_r2SCAN": {"cell_angstrom": [10.5, 10.5, 30.0], "elements": "O Si Si O O Si Si O O Si O O O O O O Si Si O O O O O Si O O O O O Si O O Si Si Si O O O O O Si O Si O O Si O Si O O O O O O Si Si Si O Si O Si O O O O O Si Si Si O O O O O Hf O O O O O Hf O Hf O Hf O O O O Hf O O O O O Hf O Hf Hf O Hf O O Hf Hf O O O O Hf O O Hf O O Hf Hf O Hf Hf O Hf Hf O O O Hf O O O O Hf O Hf O O Hf Hf O O O O O O O O O Nb Nb Nb Ta O O O O O O O Nb Ta O O O O Ta O O O O O Ta O", "tags": "1000100101101101111100110000111110100111001011001001100111001011001001112222122121212212112222211222212112121122122112121111112121122112221111111111111111111111111111111111", "positions_angstrom": [[1.723, 3.167, 10.835], [0.858, 0.258, 6.643], [0.683, 7.931, 6.295], [0.767, 7.976, 7.925], [4.171, 1.064, 14.149], [5.648, 7.048, 6.55], [1.409, 3.101, 6.708], [3.72, 5.862, 13.25], [6.904, 7.275, 5.498], [3.277, 1.404, 12.889], [0.119, 9.526, 12.175], [8.52, 2.298, 8.171], [4.257, 2.216, 11.83], [6.341, 10.036, 13.758], [2.857, 6.079, 8.015], [2.579, 10.512, 12.326], [2.395, 6.224, 12.358], [4.87, 1.396, 10.555], [9.301, 7.496, 11.159], [1.893, 8.946, 10.275], [10.346, 3.455, 6.45], [1.143, 9.414, 5.761], [2.148, 2.484, 13.305], [9.392, 9.122, 11.181], [4.306, 6.373, 5.894], [8.108, 4.556, 6.949], [7.948, 8.412, 7.582], [8.141, 2.042, 5.697], [7.97, 9.745, 11.676], [7.513, 2.526, 9.429], [9.037, 4.936, 11.366], [2.431, 6.047, 10.743], [5.864, 7.593, 10.472], [8.178, 8.204, 5.961], [6.399, 9.681, 12.189], [1.36, 10.481, 8.166], [1.685, 6.778, 5.767], [3.585, 1.57, 9.54], [6.394, 8.874, 9.56], [2.057, 7.798, 12.631], [8.206, 0.493, 6.251], [6.148, 6.028, 7.698], [8.846, 3.447, 11.946], [6.993, 0.261, 7.346], [1.34, 5.04, 12.799], [1.698, 9.215, 11.889], [1.627, 2.932, 8.295], [8.802, 3.104, 6.774], [9.917, 9.517, 9.684], [5.395, 8.51, 7.279], [6.852, 3.969, 9.2], [8.379, 2.431, 10.784], [4.604, 6.865, 9.813], [9.749, 0.4, 6.765], [2.838, 5.842, 6.421], [2.673, 2.941, 9.541], [8.52, 6.228, 10.577], [6.924, 6.408, 10.736], [6.639, 9.308, 8.014], [1.596, 1.596, 6.075], [1.268, 3.457, 12.366], [2.412, 4.269, 6.135], [5.348, 10.569, 11.334], [6.184, 1.643, 9.638], [9.667, 7.594, 5.772], [8.064, 9.692, 5.256], [3.43, 5.797, 9.501], [0.899, 9.18, 9.016], [7.376, 5.182, 8.266], [8.618, 5.971, 8.98], [10.245, 2.969, 12.554], [3.735, 4.193, 9.477], [4.939, 7.366, 22.855], [4.609, 9.115, 24.666], [3.46, 10.866, 24.24], [7.418, 5.616, 24.619], [9.387, 1.516, 17.545], [9.862, 9.119, 24.663], [7.46, 10.869, 22.66], [3.478, 2.21, 20.572], [0.796, 2.116, 23.133], [8.611, 5.33, 20.154], [6.053, 5.615, 23.141], [9.146, 9.437, 17.466], [3.463, 3.865, 24.237], [2.165, 5.621, 24.616], [4.534, 1.612, 16.777], [7.466, 7.36, 22.658], [6.227, 5.601, 21.052], [7.521, 11.116, 20.51], [4.936, 3.866, 22.846], [4.935, 10.868, 22.855], [10.187, 7.369, 22.85], [2.164, 2.116, 24.606], [9.861, 5.621, 24.666], [2.6, 10.944, 20.609], [3.768, 9.021, 20.799], [8.716, 7.366, 24.243], [6.051, 2.118, 23.144], [9.859, 2.112, 24.661], [8.714, 3.867, 24.248], [3.796, 9.808, 16.04], [2.211, 3.87, 22.653], [2.331, 3.798, 20.439], [4.819, 5.625, 18.891], [7.466, 3.866, 22.661], [9.404, 10.614, 19.997], [10.187, 3.87, 22.857], [0.632, 3.837, 18.99], [10.263, 1.962, 19.239], [10.181, 10.866, 22.845], [7.42, 9.116, 24.611], [10.318, 5.867, 19.233], [2.211, 10.863, 22.652], [2.215, 7.365, 22.653], [7.235, 3.813, 20.545], [7.561, 7.158, 20.555], [4.605, 2.12, 24.665], [5.182, 8.958, 19.308], [3.463, 7.365, 24.241], [3.684, 7.517, 18.587], [6.027, 3.083, 17.076], [2.443, 7.452, 20.551], [6.982, 1.777, 18.39], [0.986, 5.72, 20.944], [10.809, 4.086, 15.949], [0.802, 5.62, 23.138], [6.203, 7.194, 19.047], [2.168, 9.118, 24.61], [8.701, 2.459, 20.376], [1.16, 9.145, 20.938], [8.714, 10.865, 24.242], [7.417, 2.12, 24.62], [10.474, 9.256, 18.919], [6.462, 9.048, 21.021], [4.607, 5.612, 24.66], [0.8, 9.12, 23.135], [6.049, 9.117, 23.141], [7.708, 3.999, 16.331], [6.251, 2.084, 21.079], [6.244, 6.152, 14.509], [1.149, 7.516, 18.925], [5.057, 5.163, 16.945], [1.5, 5.766, 17.4], [3.026, 4.236, 15.514], [1.837, 1.907, 16.777], [9.31, 7.736, 19.805], [10.208, 5.853, 15.874], [1.996, 3.794, 16.915], [4.519, 5.514, 14.984], [5.47, 10.748, 15.321], [1.37, 11.043, 18.956], [8.932, 5.74, 14.524], [5.552, 3.776, 14.908], [3.181, 4.005, 18.457], [6.4, 9.595, 16.522], [6.923, 9.983, 18.927], [6.943, 1.452, 15.836], [2.218, 7.519, 16.938], [7.344, 4.58, 14.622], [0.854, 7.348, 15.562], [6.058, 4.044, 18.935], [3.487, 5.606, 20.467], [1.015, 2.095, 21.012], [2.953, 10.941, 17.269], [3.919, 10.558, 18.86], [3.617, 7.043, 15.82], [5.72, 8.218, 11.954], [9.343, 6.149, 17.446], [7.746, 3.476, 13.133], [7.814, 10.833, 17.328], [1.64, 9.323, 17.271]]}, "run_times": ["melt and quench of 2 cells with the learned potential PET-MAD, 64 runs (172 atoms): 2,566 to 5,999 s each on 4 vCPUs (AMD EPYC, Intel Xeon).", "r²SCAN relaxation, 128 runs (172 atoms): 135 to 1,030 s each on 16 vCPUs (AMD EPYC, Intel Xeon).", "HSE06 single point, 4 runs (172 atoms): 442 to 1,088 s each on 16 vCPUs (AMD EPYC, Intel Xeon)."]}